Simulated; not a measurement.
{"formula": "SrCoIn5", "space_group": "P4/mmm", "property": "Bader charges", "method": {"name": "r²SCAN, with Bader's analysis of the density", "program": "our DFT code", "known_error": "In our tests on over 100 crystals, our DFT code's and VASP's mean charges of an element differed by 0.01 e in the median, and by about 0.3 e at most, in perchlorates, where our DFT code's match a calculation with all the electrons."}, "notes": ["Sites are numbered by element in the order of the structure's list, and are given only where an element's atoms differ by 0.05 e or more.", "A Bader charge is not an oxidation state: in a salt it's usually smaller, and in an alloy it also counts how the atoms share the space.", "Our own script averages the atoms' charges, and gives any maximum of the density on a bond between two like atoms of a non-metal or metalloid to those atoms.", "Electrons between the atoms, as in an electride, count as an atom's unless the density has a maximum there.", "The remaining notes are on the crystal's structure and ground state.", "r²SCAN puts the magnetic metals Cr, Fe and Co too low in energy beside many of their compounds, so one that has been made can seem unstable, most of all where that element is among its competing phases."], "caution": "The crystal's structure or ground state is in some doubt; see the notes after the results.", "values": {"mean_charges_e": {"Sr": 1.21, "Co": -0.42, "In": -0.16}, "charges_of_unlike_sites_e": {"In1": -0.47, "In2": -0.08}, "mean_basin_volumes_Å3": {"Sr": 18.3, "Co": 16.7, "In": 26.4}}, "structure": {"cell": {"a": 4.667, "c": 7.676}, "sites": [["Sr", "1a", 0, 0, 0], ["Co", "1b", 0, 0, 0.5], ["In", "1c", 0.5, 0.5, 0], ["In", "4i", 0, 0.5, 0.3118]], "relaxed_in": "r²SCAN", "starting_structure": "a calculated one from the Alexandria database"}, "ground_state": {"method": "r²SCAN", "program": "our DFT code", "energy_above_hull_meV_per_atom": 89, "magnetic_order": "antiferromagnetic"}, "notes_on_the_results": {"notes": ["The remaining notes are on the crystal's structure and ground state.", "Only some starts reach its moments, and DFT often gives such a metal moments that the real one lacks, so this one's may not be real."]}, "run_times": {"this_property": ["Our DFT code, r²SCAN single point with Bader charges (14 atoms, 256 k-points, spin-polarised): 31 s on 16 vCPUs (AMD EPYC)."]}}